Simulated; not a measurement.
{"formula": "Na5NbO5", "space_group": "C2/c", "property": "orbital make-up of the electronic states", "method": {"name": "r²SCAN, with Löwdin's projections of the states", "program": "our DFT code", "known_error": "In our tests on 61 crystals, our DFT code and VASP agreed within 0.05 eV on a centre and 1 point on a share nine times in ten, but another choice of orbitals often changes a share by 10 to 60% of itself, and typically moves a centre by 0.1 eV, or by 0.3 for an early metal's d and 0.7 for a metal's p."}, "notes": ["Our DFT code projects the states on free atoms' orbitals, made orthogonal by Löwdin's method, and our own script averages over energy, so counts and shares are approximate.", "A shell's centre is the mean energy of the middle 80% of its filled states, over all its element's atoms, and its marks are the means around their 10% and 90% points. Its count includes its share of the bonds, so a formally empty shell has one too.", "What a shell has below the lowest energy that is counted, as in the 2s bands of N, O and F, is left out, so its count can be short.", "Energies are from the valence-band top, and states are counted down to −12 eV. A shell may have gaps between its marks, so its centre is a mean and needn't be a level. Weight in a distant band can pull a mark far out, and the centre too.", "The shares of the highest filled and the lowest empty state are means over any states that are degenerate with them. Those within 0.3 eV can differ, since a flatter band nearby can outweigh that state.", "The remaining notes are on the crystal's structure and ground state.", "In a wide-gap oxide of Ti, V, Nb, Ta, Mo or W, the gap in r²SCAN is typically 0 to 15% below the measured edge of absorption, by our tests."], "caution": "Some of these results are doubtful; see the notes after them.", "structure": {"cell": {"a": 6.268, "b": 10.183, "c": 9.991, "beta": 106.73}, "sites": [["Na", "4e", 0, 0.1689, 0.25], ["Na", "8f", 0.1656, 0.3416, 0.0783], ["Na", "8f", 0.1707, 0.1147, 0.5498], ["Nb", "4e", 0, 0.5918, 0.25], ["O", "4e", 0, 0.406, 0.25], ["O", "8f", 0.132, 0.3295, 0.6182], ["O", "8f", 0.2027, 0.1072, 0.1044]], "relaxed_in": "r²SCAN", "starting_structure": "a measured one from the Crystallography Open Database"}, "values": {"filled_shells": {"Nb 4d": {"electrons_per_atom": 2.7, "centre_eV": -3.07, "lower_mark_eV": -3.4, "upper_mark_eV": -2.6}, "O 2p": {"electrons_per_atom": 5.1, "centre_eV": -1.59, "lower_mark_eV": -3.2, "upper_mark_eV": -0.3}}, "shares_within_0.3_eV_of_the_valence_band_top_percent": {"O 2p": 97, "the rest": 2}, "shares_within_0.3_eV_of_the_conduction_band_bottom_percent": {"O 2p": 4, "Nb 4d": 3, "the rest": 93}, "shares_of_the_highest_filled_state_percent": {"O 2p": 98, "the rest": 1}, "shares_of_the_lowest_empty_state_percent": {"Nb 4d": 2, "O 2p": 2, "the rest": 96}}, "ground_state": {"method": "r²SCAN", "program": "our DFT code", "energy_above_hull_meV_per_atom": 0, "magnetic_order": "none"}, "notes_on_the_results": {"notes": ["The rest of the states lies in shells that aren't named, such as most elements' outer s, or in no orbital, as between the atoms. At the conduction-band bottom it is so large that the named shells are a poor description. Most metals' empty p shells aren't projected on, so their neighbours' counts and shares take in part of that weight.", "The remaining notes are on the crystal's structure and ground state.", "Learned potentials relaxed some other structures of this formula and put them higher, and DFT didn't calculate them, so one may still be lower."]}, "run_times": {"this_property": ["Our DFT code, r²SCAN single point with density of states (22 atoms, 75 k-points, 726-point k-mesh for the density of states): 36 s on 16 vCPUs (AMD EPYC)."]}}